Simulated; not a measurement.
{"compound": "Hf(C4H9Se)2(C5H5)2", "formula": "C18H28HfSe2", "g_per_mol": 580.9, "ligands_with_charges_guessed_from_their_bond_lengths": {"C4H9Se": "CC(C)(C)[Se-], bound by 1 Se in the start", "C5H5": "c1cc[cH-]c1, bound by 5 C in the start"}, "crystal": "This packing is hypothetical. The start is the measured structure of Zr(C4H9Se)2(C5H5)2 (at 120 K, Hector et al., 2008, doi:10.1021/cm800802g; COD 4001229), with its Zr replaced by Hf. A real crystal of the compound, if there is one, may pack or join in another way, which would probably make it less volatile. As it's used here, it's in P4_12_12 and is made of molecules, with 4 C18H28HfSe2 in a primitive cell.", "method": "Plane-wave PAW DFT in VASP 6.6.1, at 520 eV, without spin–orbit coupling. rev-vdW-DF2 relaxed the crystal, with its cell and in its starting symmetry unless a mode at Γ proved clearly unstable, and the free molecule. r²SCAN-D4, r²SCAN+rVV10 and, in all but the dearest crystals, PBE0-D4 are single points on those structures. The compound is taken to stay this crystal and to evaporate whole: melting, other crystal forms, the loss of a ligand and decomposition weren't calculated, so a value doesn't show that it can be sublimed. Each molecule is in a cube that keeps it over 9 Å from its images, with a dipole correction. The crystal's k-mesh is 2×2×1 for its energies, in a primitive cell of 10.0×10.0×19.2 Å, and repeats over at least 10.5 Å for its relaxation. PBE0's exact exchange is cut off at 7 Å in both phases. No larger or smaller molecule was tried in the vapour. Every method shares rev-vdW-DF2's harmonic vibrations. The crystal has no thermal expansion or disorder, which overstates the entropy of sublimation and the pressure. The gas is ideal, with one conformer and any mirror image. Above its melting point the real pressure is the liquid's, which is lower. The vibrations come from finite differences, of 0.015 Å in the gas and 0.015 Å in the crystal, in a cell of 392 atoms at one k-point, with Phonopy and no dipole–dipole correction. Imaginary modes count as real, and none as under 8 cm⁻¹. By our own approximation, each group that can turn has a weak further spring, so that its entropy tends to a free rotor's and doesn't grow without limit.", "known_errors": ["In a check against measurements, rev-vdW-DF2 met our marks for enthalpies and temperatures, but missed our mark for changes between like compounds. They're mostly halides, carbonyls, cyclopentadienyls and β-diketonates, with no amide or alkoxide. Some vibrations, single points and gases' shapes were redone after its first scores.", "On 69 measured crystals the enthalpy's mean error was 13% in rev-vdW-DF2, 13% in r²SCAN-D4, 19% in r²SCAN+rVV10 and 11% in PBE0-D4, with biases of +8%, +3%, +17% and +3%. Part of that is the measurements', as two of one compound differ by 13% on average, in the 39 that have several. In rev-vdW-DF2 the change between 92 like pairs was off by 14 kJ/mol (81% of its mean size), with the right sign in 40 of the 53 changes of 10 kJ/mol or more.", "On 29, the kelvins at which a measured pressure is reached were off by 8%, 12%, 8% and 12%, in that order of methods, and the pressures by a mean 1.0, 1.6, 1.0 and 1.7 powers of ten. For the 16 metal-organics, hypothetical packings included, log10 of the calculated pressure over the measured one averaged +1.2, +1.9, +0.1 and +2.4, and 9 M(acac)3's entropies of sublimation were 12 to 20% too high, which r²SCAN+rVV10's high enthalpies offset.", "Hypothetical packings were off by 24% in 25 enthalpies and 15% in 6 temperatures, in rev-vdW-DF2. The worst temperature, ZrBr4's, was off by -44%.", "A second DFT program, our DFT code, repeated 44 early crystals' static energies on the same structures. It differed by a mean 1.5% in r²SCAN+rVV10, but was always lower in rev-vdW-DF2: by 4 to 7% for compounds with carbon, and by up to 18% for halides.", "In small crystals, 680 eV (six tested) or finer grids (five) moved the static energies by 0.6% at most. Another 3 Å on the least vacuum and the mesh's least repeat (eleven) moved them by up to 0.3%, or 2% in SbI3. A larger cell for the vibrations moved six crystals' entropies by up to 1.6%, and their lowest optical modes by up to 7%, but in 39 whose first cell had forces of over 0.04 eV/Å it moved the entropy by up to 6%, and in 17 of those a low mode by 10 to 58%. ", "For a random 30 early molecules of over 35 atoms, a longer search of the gas's shapes, from another seed, gained at most 0.6 kJ/mol (0.3% of the static energy). "], "spin": {"net_unpaired_electrons": "0", "about": "No other spin of the crystal's own molecule was calculated."}, "sublimation": [{"change": "Hf(C4H9Se)2(C5H5)2, crystal → Hf(C4H9Se)2(C5H5)2, gas", "static_energy_kJ_per_mol": {"rev-vdW-DF2": 141.6, "r²SCAN-D4": 121.5, "r²SCAN+rVV10": 143.0, "PBE0-D4": 123.4, "range": "21.5 kJ/mol, 16% of their mean size"}, "enthalpy_at_298_K_kJ_per_mol": {"rev-vdW-DF2": 136.0, "r²SCAN-D4": 115.9, "r²SCAN+rVV10": 137.4, "PBE0-D4": 117.8, "range": "21.5 kJ/mol, 17% of their mean size"}, "entropy_at_298_K_and_1_bar_J_per_mol_K": 238, "zero_point_change_kJ_per_mol": -4.4}], "vapour_pressure_over_the_crystal": {"°C": [25, 150, 200, 250], "log10_Pa": {"r²SCAN-D4": [-2.9, 3.1, 4.5, 5.7], "r²SCAN+rVV10": [-6.7, 0.4, 2.2, 3.6], "PBE0-D4": [-3.2, 2.8, 4.3, 5.6]}, "K_at_which_it_is_133_Pa_(1_Torr)": {"rev-vdW-DF2": 467, "r²SCAN-D4": 397, "r²SCAN+rVV10": 471, "PBE0-D4": 403, "range": "74 K, 17% of their mean size"}}, "parts_of_the_first_static_energy_kJ_per_mol": {"parting_the_rigid_molecules_in_rev-vdW-DF2": 152.7, "their_relaxing_in_the_gas_in_rev-vdW-DF2": -11.1, "the_D4_term_of_r²SCAN-D4": 76.1, "the_D4_term_of_PBE0-D4": 122.4}, "in_rev-vdW-DF2": {"mean_bonds_Å": {"relaxed_crystal": {"Hf–Se": 2.635, "Hf–C": 2.503}, "gas": {"Hf–Se": 2.619, "Hf–C": 2.505}}, "crystal": {"density_g_per_cm3": 2.013, "short_contacts_between_molecules_Å": {"C···H": 2.7, "Se···H": 2.8, "C···C": 3.46}, "lowest_optical_modes_at_Γ_cm-1": "14 15 28 29 31 31 34 34 34 40 44 44", "space_group": "P4_12_12", "hall_symbol": "P 4abw 2nw", "cell_Å_and_degrees": [9.986, 9.986, 19.222, 90.0, 90.0, 90.0], "fractional_sites": "Hf 0.7479 0.7479 0.0000; Se 0.9134 0.8088 0.1020; C 0.1559 0.9058 0.0364; C 0.1730 0.8237 0.1599; C 0.1613 0.6583 0.0637; C 0.1156 0.7964 0.0876; C 0.5346 0.8790 0.0047; C 0.5017 0.7406 0.0075; C 0.6046 0.9126 0.0667; C 0.5492 0.6888 0.0721; C 0.6122 0.7949 0.1084; H 0.2659 0.9054 0.0296; H 0.1266 0.0057 0.0555; H 0.1080 0.8907 0.9853; H 0.2837 0.8258 0.1570; H 0.1439 0.7443 0.1968; H 0.1392 0.9205 0.1811; H 0.2717 0.6545 0.0663; H 0.1330 0.6362 0.0097; H 0.1225 0.5790 0.0982; H 0.5110 0.9463 0.9621; H 0.4467 0.6850 0.9678; H 0.6438 0.0108 0.0808; H 0.5397 0.5862 0.0908; H 0.6583 0.7871 0.1594"}, "gas": {"Hf(C4H9Se)2(C5H5)2": {"search": "The learned potential OrbMol-v2 relaxed 32 shaken starts, with any groups turned, and no other isomer tried. DFT relaxed the shape that it has in the crystal's start, and the potential's lowest. The second ended lower, by 2.8 kJ/mol.", "ligand_atoms_at_bonding_distance": "Hf has 10 C and 2 Se", "dipole_D": 1.8, "symmetry_within_0.3_Å": {"symmetry_number": 1, "is_chiral": true}, "lowest_modes_cm-1": "26 48 54 66 72 80 85 92 100 107 116 124", "structure_Å": "Hf -0.741 0.436 0.250; Se 0.923 -0.932 1.750; Se 0.310 0.155 -2.124; C 1.924 -2.870 -0.202; C 2.425 -3.272 2.224; C 0.147 -3.778 1.326; C 3.017 1.004 -1.167; C 2.847 -0.336 -3.274; C 2.157 2.074 -3.280; C 1.356 -2.856 1.212; C 2.224 0.794 -2.451; C 0.224 2.748 0.136; C -1.184 2.872 0.300; C 0.754 2.170 1.314; C -1.516 2.397 1.599; C -0.326 1.944 2.219; C -2.316 -1.459 0.724; C -3.008 -0.246 0.981; C -2.041 -1.520 -0.665; C -3.189 0.430 -0.259; C -2.588 -0.352 -1.274; H 2.840 -2.262 -0.266; H 1.207 -2.476 -0.938; H 2.184 -3.907 -0.485; H 2.768 -4.297 1.994; H 2.032 -3.263 3.252; H 3.297 -2.601 2.183; H 0.477 -4.824 1.189; H -0.603 -3.571 0.551; H -0.329 -3.703 2.315; H 2.690 1.901 -0.624; H 4.084 1.148 -1.422; H 2.936 0.144 -0.486; H 2.265 -0.538 -4.186; H 2.910 -1.268 -2.693; H 3.870 -0.048 -3.576; H 1.676 2.897 -2.730; H 1.594 1.917 -4.213; H 3.180 2.399 -3.546; H 0.780 3.039 -0.749; H -1.875 3.284 -0.433; H 1.794 1.924 1.501; H -2.511 2.377 2.035; H -0.242 1.511 3.213; H -2.035 -2.190 1.474; H -3.364 0.084 1.954; H -1.504 -2.309 -1.186; H -3.695 1.382 -0.403; H -2.550 -0.109 -2.332"}}}, "run_times": ["r²SCAN single point on a molecule, to choose its spin, in VASP (49 atoms): 56 s on 16 vCPUs (Intel Xeon).", "rev-vdW-DF2 relaxation of a crystal and its cell in VASP (196 atoms): 3,159 s on 16 vCPUs (AMD EPYC).", "rev-vdW-DF2 force constants of a crystal by finite differences in VASP, 19 runs (392 atoms): 1,649 to 3,931 s each on 32 vCPUs (AMD EPYC, Intel Xeon).", "phonons and free energies from the force constants, in Phonopy (196 atoms): 6 s on 4 vCPUs (AMD EPYC).", "single points on a crystal, up to r²SCAN+rVV10, in VASP (196 atoms): 1,018 s on 16 vCPUs (AMD EPYC).", "single points on a crystal, up to PBE0, in VASP (196 atoms): 3,870 s on 16 vCPUs (AMD EPYC).", "rev-vdW-DF2 single point on a molecule in its crystal's shape, in VASP (49 atoms): 232 s on 16 vCPUs (AMD EPYC).", "a search of a molecule's shapes, with the learned potential OrbMol-v2 (49 atoms): 311 s on 8 vCPUs (AMD EPYC).", "rev-vdW-DF2 relaxation of a molecule in VASP, 2 runs (49 atoms): 1,492 to 2,746 s each on 16 vCPUs (AMD EPYC).", "rev-vdW-DF2 force constants of a molecule by finite differences in VASP, 8 runs (49 atoms): 1,778 to 2,813 s each on 16 vCPUs (AMD EPYC, Intel Xeon).", "single points on a molecule, up to r²SCAN+rVV10, in VASP (49 atoms): 614 s on 16 vCPUs (Intel Xeon).", "single points on a molecule, up to PBE0, in VASP (49 atoms): 186 s on 16 vCPUs (Intel Xeon)."]}